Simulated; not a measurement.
{"formula": "La6Ag5Ga", "space_group": "Immm", "property": "electric field gradients and quadrupole couplings", "method": {"name": "r²SCAN", "program": "dft", "known_error": "In our tests on 74 crystals, 83 quadrupole couplings of various elements lay typically 10% from the measured ones, and within 25% four times in five, though small ones can be far off."}, "notes": ["The gradients are for atoms at rest. Vzz is the tensor's principal value of largest size. A coupling is the size of eQVzz/h, for the isotope's tabulated quadrupole moment Q (Stone, IAEA, INDC(NDS)-0833, 2021). A site's number counts its element's sites in the structure's order."], "caution": "Some of these results are doubtful; see the notes after them.", "structure": {"cell": {"a": 5.378, "b": 7.649, "c": 16.14}, "sites": [["La", "4g", 0, 0.2548, 0], ["La", "8l", 0, 0.2471, 0.3355], ["Ag", "2b", 0, 0.5, 0.5], ["Ag", "4i", 0, 0, 0.1668], ["Ag", "4j", 0.5, 0, 0.3299], ["Ga", "2c", 0.5, 0.5, 0]], "relaxed_in": "r²SCAN", "starting_structure": "a calculated one from the Alexandria database"}, "values": {"sites": {"La1": {"Vzz_1e21_V_per_m2": 1.5, "asymmetry": 0.32, "isotope": "139La", "quadrupole_coupling_size_MHz": 7.46, "highest_NQR_line_MHz": 1.58}, "La2": {"Vzz_1e21_V_per_m2": -1.63, "asymmetry": 0.03, "isotope": "139La", "quadrupole_coupling_size_MHz": 8.11, "highest_NQR_line_MHz": 1.74}, "Ag1": {"Vzz_1e21_V_per_m2": -1.24, "asymmetry": 0.29}, "Ag2": {"Vzz_1e21_V_per_m2": null}, "Ag3": {"Vzz_1e21_V_per_m2": null}, "Ga": {"Vzz_1e21_V_per_m2": -0.72, "asymmetry": 0.97, "isotope": "69Ga", "quadrupole_coupling_size_MHz": 2.98, "highest_NQR_line_MHz": 1.71}}}, "ground_state": {"method": "r²SCAN", "program": "dft", "energy_above_hull_meV_per_atom": 16, "magnetic_order": "none"}, "notes_on_the_results": {"notes": ["In 10²¹ V/m², Vzz comes out as −0.49 (asymmetry 0.42) at Ag2 and +0.16 (asymmetry 0.18) at Ag3. That isn't given as a value, since it changes much with the k-points.", "At Ga, a coarser mesh of k-points changes the gradient by 8%.", "By Löwdin's projections, Ga's p orbital along the axis of Vzz holds 0.83 electrons, and the two across it 0.81 each on average. These counts move charge from anions to cations, so they compare only between sites with like neighbours, and to about 0.03 electron. In our tests an imbalance of under 0.2 electron followed the gradient poorly.", "At La1, La2 and Ag1, a coarser mesh of k-points may change the gradient by up to a quarter, or by 0.04 × 10²¹ V/m² where it is small.", "Where the asymmetry is near 1, Vzz's sign and axis say little."]}, "run_times": {"this_property": ["r²SCAN single point with electric field gradients (12 atoms, 560 k-points): 23 s on 16 vCPUs (AMD EPYC).", "r²SCAN single point with electric field gradients (12 atoms, 243 k-points): 39 s on 4 vCPUs (AMD EPYC).", "r²SCAN single point (12 atoms, 243 k-points): 56 s on 4 vCPUs (AMD EPYC).", "Together these used 12 vCPU-minutes."]}}